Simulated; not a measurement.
{"formula": "C20H14Cl2", "space_group": "P2_1/c", "property": "spin–orbit splittings at the band edges", "method": {"name": "r²SCAN with spin–orbit coupling", "program": "dft", "known_error": "In our tests on 11 semiconductors with no atom heavier than tellurium, r²SCAN's split-off energies were typically 5% under the measured ones (in Carrier and Wei, arXiv:cond-mat/0403409), while its gaps are usually too narrow, and its spin splittings have had only one test against measurement (Sakano et al., arXiv:1205.3005)."}, "notes": ["The bands, and so the gap, were made self-consistent with spin–orbit coupling, with no atom moved.", "The crystal has an inversion, which with time reversal keeps every level twofold, so no band's spins are split.", "Coordinates of k are in the reciprocal axes of the conventional cell.", "The remaining notes are on the crystal's structure and ground state.", "In a crystal of molecules, the gap in r²SCAN+rVV10 was typically 35 to 45% narrower than by G₀W₀ in our tests."], "values": {"r²SCAN_gap_without_the_coupling_eV": 2.56, "r²SCAN_gap_with_the_coupling_eV": 2.56, "valence_top_at": "zone-boundary point k = (0.5, 0, 0)", "conduction_bottom_at": "near k = (0.5, 0, −0.25)", "valence_spin_splitting_meV": 0, "valence_spin_splitting_coefficient_α_eV_Å": 0, "conduction_spin_splitting_meV": 0, "conduction_spin_splitting_coefficient_α_eV_Å": 0}, "structure": {"cell": {"a": 8.94, "b": 12.547, "c": 6.49, "beta": 98.47}, "sites": [["C", "4e", 0.0117, 0.1616, 0.4806], ["C", "4e", 0.0329, 0.1086, 0.6744], ["C", "4e", 0.0731, 0.5035, 0.5576], ["C", "4e", 0.094, 0.5612, 0.7519], ["C", "4e", 0.1282, 0.6686, 0.1391], ["C", "4e", 0.1793, 0.1019, 0.7968], ["C", "4e", 0.1955, 0.0475, 0.981], ["C", "4e", 0.2374, 0.5712, 0.8743], ["C", "4e", 0.2516, 0.623, 0.0628], ["C", "4e", 0.3126, 0.1542, 0.724], ["H", "4e", 0.1078, 0.197, 0.4228], ["H", "4e", 0.1432, 0.7074, 0.2896], ["H", "4e", 0.293, 0.2395, 0.6954], ["H", "4e", 0.3079, 0.0424, 0.0694], ["H", "4e", 0.3377, 0.5381, 0.8239], ["H", "4e", 0.3365, 0.1199, 0.5772], ["H", "4e", 0.4138, 0.1457, 0.839], ["Cl", "4e", 0.4284, 0.632, 0.2153]], "relaxed_in": "r²SCAN+rVV10", "starting_structure": "a measured one from the Crystallography Open Database"}, "ground_state": {"method": "r²SCAN+rVV10", "program": "dft", "energy_above_hull_meV_per_atom": 128, "magnetic_order": "none"}, "notes_on_the_results": {"notes": ["Without the coupling, neither edge is a threefold level that lies clear of the other bands, so no split-off energy is given."]}, "run_times": {"this_property": ["r²SCAN single point, 2 runs (72 atoms): 21 s (12 k-points) and 32 s (60 k-points) on 16 vCPUs (Intel Xeon).", "r²SCAN single point with band energies, 3 runs (72 atoms, 12 k-points): from 13 s (bands at 17 k-points) to 37 s (bands at 65 k-points) on 16 vCPUs (Intel Xeon), summing to 85 s.", "r²SCAN+SOC single point with band energies (72 atoms, 12 k-points, with a search for the band edges over many further k-points): 42 s on 16 vCPUs (Intel Xeon).", "Together these used 48 vCPU-minutes."]}}